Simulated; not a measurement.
{"formula": "Cs4UBr7", "space_group": "C2/m", "property": "magnetic ground state among collinear orders", "method": {"name": "r²SCAN+U (U = 1 eV on uranium)", "program": "dft", "known_error": "On oxides and halides of Ce and uranium we have tested it on only two measured magnets, which are too few to give its error."}, "notes": ["The moments are spins alone, and a site's is that within a sphere whose radius is about 0.4 of its atom's shortest bond.", "The values with spin–orbit coupling rest on a further run, with no atom moved and the spins started along c. All the others leave it out. A small change in an actinide's spin doesn't show that the coupling matters little.", "The moments on uranium are the spins alone, without the orbital moment, which opposes the spin and is usually as large or larger. The real moments on uranium, and their order, may be quite different, or they may vanish.", "In our tests on UO₂, CeO₂ and CeF₃, the gap in r²SCAN+U was about 1 to 3 eV too narrow (against the measured gaps in Chen and Kaltsoyannis, J. Phys. Chem. C 126, 11426, 2022; Lukens et al., Chemical Science, 2023; and Itoh et al., Journal of Luminescence, 2009).", "With spin–orbit coupling a gap in r²SCAN+U is usually too narrow, so it needn't be nearer the real one than the gap without."], "caution": "Some of these results are doubtful; see the notes after them.", "values": {"magnetic_order": "ferromagnetic", "kind_of_order_is_decided_in_this_method": false, "net_moment_μB_per_formula_unit": 3.0, "magnetisation_T": 0.063, "site_moments_μB": {"U": 2.76}, "with_spin_orbit": {"sizes_of_spin_moments_μB": {"U": 2.66}, "net_spin_moment_μB_per_formula_unit": 2.9}, "without_it_on_the_same_k_points": {"sizes_of_spin_moments_μB": {"U": 2.76}, "net_spin_moment_μB_per_formula_unit": 3.0}, "list_of_orders": [{"order": "parallel spins", "energy_meV_per_magnetic_atom": 0}, {"order": "spins opposed in none of the U–U pairs at 5.94 Å, none at 9.57 Å and all at 10.85 Å", "energy_meV_per_magnetic_atom": 0.0}, {"order": "spins opposed in none of the U–U pairs at 5.94 Å, all at 9.57 Å and none at 10.85 Å", "energy_meV_per_magnetic_atom": 0.0}, {"order": "spins opposed in none of the U–U pairs at 5.94 Å, all at 9.57 Å and all at 10.85 Å", "energy_meV_per_magnetic_atom": 0.0}, {"order": "spins opposed in all of the U–U pairs at 5.94 Å, half at 9.57 Å and half at 10.85 Å", "energy_meV_per_magnetic_atom": 0.1}]}, "structure": {"cell": {"a": 18.198, "b": 5.939, "c": 12.343, "beta": 124.19}, "sites": [["Cs", "4i", 0.2681, 0, 0.6559], ["Cs", "4i", 0.4249, 0, 0.237], ["U", "2a", 0, 0, 0], ["Br", "2b", 0, 0.5, 0], ["Br", "4i", 0.078, 0, 0.2774], ["Br", "4i", 0.1714, 0, 0.036], ["Br", "4i", 0.3613, 0, 0.4591]], "relaxed_in": "r²SCAN+U (U = 1 eV on uranium)", "starting_structure": "a calculated one from the Alexandria database"}, "ground_state": {"method": "r²SCAN+U", "program": "dft", "energy_above_hull_meV_per_atom": 51}, "notes_on_the_results": {"notes": ["By their coarse meshes of k-points, the list's energies can be several meV off.", "The lowest orders that were compared lie within 1 meV per magnetic atom of each other, so in this method the crystal would order only below about 10 K, if at all, unless other pairs of spins couple more strongly.", "The magnetic order is undecided, since the lowest states are too close to rank with confidence. One of them has opposed spins and no net moment, and the values are for another. The pairs that Br bridges at over 140° are U–Br–U at 5.94 Å (180°).", "This is the lowest state found from six collinear starts. The list's distances and energies, per U, are from rougher runs with fewer k-points, on the structure relaxed from parallel spins. With the full k-points, and relaxed only where that promised a gain, the best other state lies within 0.1 meV per U of it. In the rougher runs, an opposed order at +0.1 meV per U has a gap in r²SCAN+U that is 0.23 eV wider than parallel spins'. The list leaves out the state without moments, which lies at +2613.", "The electrons with a U may settle in several states, and this is the lowest that a search found in this cell."]}}